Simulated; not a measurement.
{"reaction": "SnH2 → Sn + H2", "what": "Reductive elimination of H–H from tin dihydride, in the gas", "about": "Each species is calculated as one uncharged molecule in vacuum, in its lowest form found, whatever its form in a real solid, liquid or vapour. Molecules are chosen to fill series, and some have never been made.", "series": ["Reductive elimination of H–H from MH2, in the gas"], "method": {"program": "The DFT code, in Gaussian basis sets, with all electrons and scalar relativity (X2C).", "structures": "Shapes, conformers and spins were searched with the learned potential OrbMol-v2. The lowest few of each spin were then relaxed in PBE0-D3(BJ), which also gave the harmonic vibrations. That used x2c-TZVPPall on C and H, and the energies' basis on other atoms.", "energies": "Single points on those structures, each with a search for lower electronic states, in x2c-TZVPPall (quadruple zeta from K on) with added diffuse functions, and with no counterpoise correction. Open shells are unrestricted, and so is a singlet where that lowers it. Each species has the spin that is lowest in ωB97M-V, which is the main method. ωB97M(2) is a double hybrid.", "CCSD(T)": "On restricted Hartree–Fock orbitals, in x2c-TZVPPall, plus MP2's change on going to x2c-QZVPPall with added diffuse functions. Hf to Hg instead have cc-pwCVTZ-PP and cc-pwCVQZ-PP, with core potentials. The valence is correlated, with any shells just under it, and the rest is frozen. It isn't extrapolated to a complete basis.", "thermal_terms": "An ideal gas at 1 bar, of rigid rotors with PBE0-D3(BJ)'s unscaled harmonic vibrations. The entropy of modes under about 100 cm⁻¹ is damped by Grimme's formula. Only one conformer counts, so entropies and free energies of floppy molecules are rough. All the methods share these terms, and the spin–orbit shift.", "charges_and_bond_orders": "Intrinsic charges and spin populations come from the DFT code's own form of intrinsic atomic orbitals, and bond orders are Wiberg–Mayer indices in similar orbitals.", "spin_orbit_coupling": "Only degenerate radicals' first-order lowering is counted, from their PBE0 orbitals, or for a free atom from the DFT code's built-in PBE atom."}, "check_against_measurements": "This reaction counts as unchecked, as the check had too few cases like it. On 16 measured enthalpies of reductive elimination (of H2, CH4, SiH4 or a halogen, mostly from groups 13 and 14), ωB97M-V is off by a mean of 11 kJ/mol (3.7%), and passes the marks that were set beforehand.", "check_of_the_search": "Of 139 random reactions that were searched again, with 2.5 times the effort and other random starts, 0 of 263 species and 2 of 32 saddles came out over 4 kJ/mol lower. The largest fall in a barrier was 41 kJ/mol (13%). The reaction enthalpies moved by a mean of 0.1 kJ/mol (0.04%). That leaves out 1 whose repeat hadn't ended.", "doubts": ["Sn has a degenerate ground state, whose spin–orbit lowering (about 31 kJ/mol to first order) is treated only roughly, and may be missed in part or wholly. Every method shares that error.", "Some of these results are doubtful; see the notes after them."], "products_less_reactants": {"enthalpy_at_298_K_kJ_per_mol": {"ωB97M-V": 60.1, "PBE0-D3(BJ)": 60.4, "r²SCAN-D4": 56.4, "ωB97M(2)": 57.4, "CCSD(T)": 53.5}, "agreement": "The 5 values agree on its sign. They span 7 kJ/mol, or 12% of ωB97M-V's.", "its_parts_kJ_per_mol": {"ωB97M-V electronic energy": 85.1, "spin–orbit shift": -30.7, "PBE0-D3(BJ) zero-point energy": 1.0, "heating to 298 K": 4.8}, "PBE0-D3(BJ)_entropy_at_298_K_J_per_mol_K": 69, "ωB97M-V_Gibbs_energy_at_1_bar_kJ_per_mol": {"298 K": 39, "500 K": 25, "700 K": 9}, "D3(BJ)_dispersion's_part_of_PBE0's_value_kJ_per_mol": 2.2}, "barrier": {"path": "One step, in the reactant's spin, in which a hydrogen moves from the centre to the ligand, which leaves. No other mechanism was searched, and one may be faster. No saddle in the product's spin was searched, nor the crossing to it, so the real rate may be higher or lower by powers of ten.", "search": "It's the lowest found in 16 tries with the learned potential OrbMol-v2, refined in ωB97M-V. It was followed downhill to both sides in ωB97M-V too.", "check_against_measurements": "This reaction counts as unchecked, as the check had too few cases like it. A check on 9 measured activation energies (of β-hydride elimination from alkyls of B, Al and Ga, and of the decay of SiH4, Si2H6 and GeH4) missed its marks, as only 5 gave a saddle in PBE0. With ωB97M-V added for such saddles, 9 of the same cases give one, and ωB97M-V is off by a mean of 10 kJ/mol (6.3%), and most on Si2H6, whose saddle lies under its products. Its changes between like molecules are 83% off, and too few are clear for a verdict.", "notes": ["PBE0-D3(BJ) gave no saddle here that could be followed down to both sides, so for this barrier the structures and vibrations of the saddle and the reactants are ωB97M-V's.", "The saddle is a singlet, and leads to products of that spin or to their complex. Reaching the triplet product needs a change of spin, and a saddle in that spin may lie lower."], "from_the_separate_reactants_to_the_saddle_without_tunnelling": {"enthalpy_at_298_K_kJ_per_mol": {"ωB97M-V": 131.5, "PBE0-D3(BJ)": 120.4, "r²SCAN-D4": 110.0, "ωB97M(2)": 133.6, "CCSD(T)": 128.3}, "agreement": "The 5 values agree on its sign. They span 24 kJ/mol, or 18% of ωB97M-V's.", "its_parts_kJ_per_mol": {"ωB97M-V electronic energy": 144.8, "spin–orbit shift": -5.8, "ωB97M-V zero-point energy": -7.4, "heating to 298 K": -0.2}, "ωB97M-V_entropy_at_298_K_J_per_mol_K": -4, "ωB97M-V_Gibbs_energy_at_1_bar_kJ_per_mol": {"298 K": 133, "500 K": 134, "700 K": 135}, "D3(BJ)_dispersion's_part_of_PBE0's_value_kJ_per_mol": 0.0}, "saddle_in_ωB97M-V_with_PBE0's_charges_and_orders": {"imaginary_wavenumber_cm⁻¹": 2090, "breaking": [{"bond": "Sn–H", "length_Å": 1.875, "order": 0.69}, {"bond": "Sn–H", "length_Å": 1.875, "order": 0.69}], "forming": [{"bond": "H–H", "length_Å": 1.085, "order": 0.31}], "moving_hydrogen's_intrinsic_charge_e": -0.01, "centre's_intrinsic_charge_e": 0.03, "atoms_Å": "Sn 0.000 0.000 0.000; H 1.691 -0.358 -0.727; H 1.654 -0.851 0.239"}}, "rates": {"method": "Transition-state theory for this one path, with no tunnelling or recrossing. It's capped where the step or its reverse would outrun the collisions of hard spheres 5 Å across. No saddle in the product's spin was searched, nor the crossing to it, so the real rate may be higher or lower by powers of ten. It's the forward rate alone, in the high-pressure limit, so a small molecule at a reactor's pressure can be far slower, and a surface far faster. The rates aren't checked against measurements, and an error of 10 kJ/mol changes one 8-fold at 300 °C. The methods share their entropies, whose error can be tenfold too, and isn't in the spread.", "200 °C": {"log10_of_the_rate_per_s": {"ωB97M-V": -1.8, "PBE0-D3(BJ)": -0.5, "r²SCAN-D4": 0.6, "ωB97M(2)": -2.0, "CCSD(T)": -1.4}, "spread_across_methods_in_powers_of_ten": 2.6, "in_ωB97M-V": {"set_by": "the saddle", "ΔH_kJ_per_mol": 131, "log10_of_the_prefactor_of_exp(−ΔH/RT)_per_s": 12.7}}, "300 °C": {"log10_of_the_rate_per_s": {"ωB97M-V": 0.8, "PBE0-D3(BJ)": 1.9, "r²SCAN-D4": 2.8, "ωB97M(2)": 0.7, "CCSD(T)": 1.1}, "spread_across_methods_in_powers_of_ten": 2.1, "in_ωB97M-V": {"set_by": "the saddle", "ΔH_kJ_per_mol": 130, "log10_of_the_prefactor_of_exp(−ΔH/RT)_per_s": 12.7}}, "400 °C": {"log10_of_the_rate_per_s": {"ωB97M-V": 2.7, "PBE0-D3(BJ)": 3.5, "r²SCAN-D4": 4.3, "ωB97M(2)": 2.5, "CCSD(T)": 2.9}, "spread_across_methods_in_powers_of_ten": 1.8, "in_ωB97M-V": {"set_by": "the saddle", "ΔH_kJ_per_mol": 130, "log10_of_the_prefactor_of_exp(−ΔH/RT)_per_s": 12.8}}}, "species": [{"species": "SnH2", "name": "tin dihydride", "formula": "H2Sn", "spin": "singlet", "spins_tried": ["singlet", "triplet"], "starts_relaxed": {"by the learned potential": 18, "by DFT, until clearly higher": 6}, "in_PBE0-D3(BJ)": {"bonds_to_the_centre": [{"ligand": "H", "count": 2, "distances_Å": {"Sn–H": 1.774}, "bond_order": 0.97, "relaxed_force_constant_N_per_m": 176, "ligand's_intrinsic_charge_e": -0.16}], "angles_degrees": {"H–Sn–H": [91]}, "centre's_charge_e": {"intrinsic": 0.32, "Bader": 0.84}, "dipole_moment_D": 0.67, "highest_filled_level_eV": -6.62, "orbital_gap_eV": 3.63, "zero_point_energy_kJ_per_mol": 25.4, "entropy_at_298_K_J_per_mol_K": 230, "strongest_harmonic_infrared_bands_[cm⁻¹,km/mol]": [[786, 76], [1730, 846]], "atoms_Å": "Sn 0.000 0.000 0.000; H 1.169 0.105 -1.330; H 1.075 -1.102 0.882"}}, {"species": "Sn", "name": "tin atom", "formula": "Sn", "spin": "triplet", "⟨S²⟩_in_ωB97M-V": 2.003, "spins_tried": ["singlet", "triplet"], "electronic_energies_of_other_low_spins_over_this_one_kJ_per_mol": {"broken-symmetry singlet (a mixture of spins, with ⟨S²⟩ = 1.01 in ωB97M-V)": {"ωB97M-V": 21.4, "PBE0-D3(BJ)": 25.5, "r²SCAN-D4": 20.5, "ωB97M(2)": 26.9}}, "in_PBE0-D3(BJ)": {"centre's_intrinsic_spin_population": 2.0, "dipole_moment_D": 0.0, "highest_filled_level_eV": -5.04, "orbital_gap_eV": 1.82, "zero_point_energy_kJ_per_mol": 0.0, "entropy_at_298_K_J_per_mol_K": 168, "atoms_Å": "Sn 0.000 0.000 0.000"}}, {"species": "H2", "name": "hydrogen", "formula": "H2", "smiles": "[H][H]", "spin": "singlet"}], "notes_on_the_results": {"doubts": ["In ωB97M-V, the saddle is a mixture of spins (⟨S²⟩ is 0.25, against 0.00 for a pure singlet), and its energy isn't corrected for that."]}, "run_times": ["search over shapes, conformers and spins, with the learned potential OrbMol-v2, 2 runs (2 to 3 atoms): 10 to 14 s each on 4 vCPUs (AMD EPYC).", "PBE0-D3(BJ) relaxations and vibrations, in the DFT code, 3 runs (1 to 3 atoms): 3 to 38 s each on 4 vCPUs (AMD EPYC).", "single points in four functionals, with PBE0's charges and bond orders, in the DFT code, 6 runs (1 to 3 atoms): 10 to 42 s each on 4 vCPUs (AMD EPYC).", "PBE0 single points without and with spin–orbit coupling, in the DFT code, 5 runs (1 to 3 atoms): 3 to 16 s each on 4 vCPUs (AMD EPYC).", "CCSD(T) in a triple-zeta basis, and MP2 in a quadruple-zeta one, in the DFT code, 5 runs (1 to 3 atoms): 3 to 6 s each on 4 vCPUs (AMD EPYC).", "search for the saddle point, with the learned potential OrbMol-v2 (3 atoms): 34 s on 4 vCPUs (AMD EPYC).", "PBE0-D3(BJ) saddle search and vibrations, in the DFT code (3 atoms): 221 s on 4 vCPUs (AMD EPYC).", "ωB97M-V saddle search, relaxations and vibrations, in the DFT code (3 atoms): 214 s on 4 vCPUs (AMD EPYC)."]}